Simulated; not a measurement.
{"formula": "CaZnOS", "space_group": "P6_3mc", "property": "point defect", "of": {"defect": "Ca vacancy"}, "method": {"name": "HSE06 supercell at one k-point, with the atoms held where r²SCAN left them after a search in PBEsol, and corrected for its size", "program": "VASP 6.6.1, with our DFT code for the band gap and the permittivities, and pydefect 0.10.1 for the correction", "known_error": "This sort of defect wasn't checked systematically, but donors' levels deeper than 0.1 eV were 0.3 eV from measured ones on average, and anion vacancies' 0.5 eV; it binds localised holes less deeply than our study in r²SCAN, by up to 2 eV in the widest gaps."}, "notes": ["VASP then ran HSE06 on six of the defect's structures and on the perfect cell, with the atoms held. Those are the states that were stable in r²SCAN or might become so, and the hybrid hasn't tested any other charge. The valence-band top is the perfect cell's highest level, moved by r²SCAN's step from its k-point to the true top, and the gap of 4.0 eV is HSE06's by our DFT code.", "At a charge of 0 or above, the vacancy's holes can bond the anions around it in many ways. So further starting structures brought those anions together, or moved one towards the empty site. The most promising new structures, if any, were also relaxed in r²SCAN, and count where it finds them clearly lower. A still lower one isn't ruled out.", "The remaining notes are on the crystal's structure and ground state.", "The gap in r²SCAN is typically 20 to 30% too narrow, by our tests."], "caution": "Some of these results are doubtful; see the notes after them.", "values": {"host_band_gap_eV": 4.04, "stable_charges": [4, -2], "further_charges_may_be_stable": true, "transition_levels": [{"charges": "+4/-2", "above_valence_band_eV": 1.19, "below_conduction_band_eV": 2.85}]}, "structure": {"cell": {"a": 3.75, "c": 11.333}, "sites": [["Ca", "2b", "1/3", "2/3", 0], ["Zn", "2a", 0, 0, 0.229], ["O", "2a", 0, 0, 0.0616], ["S", "2b", "1/3", "2/3", 0.3107]], "relaxed_in": "r²SCAN", "starting_structure": "a calculated one from the Materials Project"}, "ground_state": {"method": "r²SCAN", "program": "our DFT code", "energy_above_hull_meV_per_atom": 5, "magnetic_order": "none"}, "notes_on_the_results": {"notes": ["Charges from +4 to −2 were calculated, in a supercell of 56 atoms whose images lie 9.9 Å apart. There, at one mean-value k-point, away from Γ, VASP relaxed 30 defect structures with PBEsol, and then, with r²SCAN, the best at each charge that the defect held. A relaxation stops, often at its first step in the second functional, once it is predicted to gain under 4 meV more in the first or 8 meV in the second, and that gain is counted. One that runs out of steps may have up to 50 meV left. The size correction (after Kumagai and Oba) uses a static permittivity of 10.3.", "As the Fermi level rises through the gap, the defect's charge goes from +4 to −2. (+4/−2) lies 1.19 eV above the valence-band top and 2.85 eV below the conduction-band bottom. It takes more than one electron at once (negative U), and there the charge +3 lies 0.69 eV higher, +2 lies 0.08 eV higher, +1 lies 2.78 eV higher by a hydrogen-like estimate, 0 lies 0.66 eV higher and −1 lies 0.39 eV higher.", "Counting from the valence-band top, the study from r²SCAN's energies, in the same gap, has (+4/−1) at 1.01 eV; (−1/−2) at 1.31 eV. That study's energy at a charge of −1 isn't plain r²SCAN's, whose self-interaction tends to spread a carrier. The trapped hole's energy is taken from its orbital, as calculated in the same structure without that carrier.", "At a charge of −2, its 3 nearest O (at first 2.28 Å away) move about 0.35 Å outwards. At a charge of +4, one S atom nearby moves 3.1 Å, into the empty site, and then has 3 O at 1.57 Å.", "With self-interaction taken out, the study in r²SCAN traps a hole 1.31 eV from the valence-band top, at a charge of −1. Methods can differ by half an eV or more on such a carrier, even on one structure.", "At a charge of +4 it has in effect become S on Ca's site beside a vacancy of S. No barrier to that change was calculated, so a plain vacancy may persist, with other levels. Only the nearest neighbours are listed, so longer bonds may be left out.", "HSE06 often makes so wide a gap too narrow, by a few tenths of an eV or, in the widest, by over 2 eV, so levels may lie further from one edge or both than is given, and one just inside the true gap may be missed."]}, "run_times": {"this_property": ["Our DFT code, r²SCAN single point (8 atoms, 72 k-points): 8 s on 4 vCPUs (Intel Xeon Platinum 8223CL).", "Our DFT code, HSE06 single point (8 atoms, 50 k-points): 16 s on 16 vCPUs (Intel Xeon).", "Our DFT code, r²SCAN single point with band energies (8 atoms, 192 k-points, bands at 4 k-points): 11 s on 4 vCPUs (Intel Xeon).", "Our DFT code, r²SCAN DFPT Γ-point phonons, permittivity and Born charges with their ground state (8 atoms, 72 k-points, further k-points of its own for the field's response): 42 s on 4 vCPUs (AMD EPYC).", "pydefect, finite-size charge corrections, 42 runs: 2 to 4 s each on 4 vCPUs, summing to 1.8 min.", "Its runs, timed or not, include those on the perfect crystal, and the semilocal search for the defect's structures."]}}